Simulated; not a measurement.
{"material": "amorphous SiO₂/largely crystalline HfO₂ with an oxide layer of 75% B and 25% In", "family": "dipole layers between amorphous silica and largely crystalline hafnia", "design": {"dopant": "B", "codopant": "In", "share": 25}, "added_cations_1e14_per_cm2": {"B": 5.44, "In": 1.81}, "method": "Learned potentials made this structure. NEP89 quenched the two films, and PET-MAD relaxed them, and then, with every mass set to 25 u, melted the middle of the stack at 5000 K, held it at 3200 K for 4.5 ps, cooled it to 1400 K in 9 ps and then to 100 K, and relaxed it. r²SCAN at 500 eV (PAW, Γ point, dipole correction) then relaxed it for up to 12 steps, towards 0.12 eV/Å. Atoms tagged 0 stayed where the potentials put them, and those tagged 2 moved as one body. The undoped stacks' and crystalline oxides' values were calculated beforehand in the DFT code, with the same PAW files. A threshold shift is the vacuum step of a blank, which is the same stack with a layer of HfO₂, less this stack's.", "check_against_measurements": "This method missed its check: for six elements, differences between mean shifts were 0.32 V off, where 0.25 was allowed and predicting no change gives 0.44. That supports a large change's direction, and not its size. The other quantities are unchecked. No measured shift was compared for B. No measured shift was compared for In.", "limits": "There is no silicon channel, gate metal or fixed charge, and the layer was put at the interface by hand. The potentials have no explicit long-range electrostatics. PET-MAD's energies favour large dipoles more than r²SCAN's do, so it probably exaggerates differences between layers. The slab's free faces can set its gap. The melt's height is fixed by an assumed volume for each oxide, which the added thickness mostly repeats.", "note": "This is one small glass. Its step scatters from glass to glass by 0.6 to 1.2 V, depending on the layer, so only the mean of many is a prediction. A state's shares are as the DFT code divides it among the atoms, and another division would give other shares.", "zero_of_the_shifts": "The blank only adds HfO₂ to HfO₂, which should shift nothing, yet its vacuum step lies 0.26 ± 0.05 V from that of the stack with no layer, for an unknown cause. So the zero of these shifts is unsure by about that much, and those from the blank were mostly more negative than the measured ones. This layer's mean shift is negative from the blank and positive from the stack with no layer, so the calculation doesn't show which way it moves a threshold.", "threshold_shift_of_all_cells_V": {"mean": -0.153, "standard_error": 0.076, "cells": 126, "mean_from_the_stack_with_no_layer": 0.111}, "r2SCAN": {"vacuum_step_hafnia_less_silica_eV": -1.142, "slab_gap_eV": 3.708, "highest_filled_state_shares": {"O": 0.96, "Si": 0.0, "Hf": 0.04, "B": 0.0, "In": 0.0}, "lowest_empty_state_shares": {"O": 0.46, "Si": 0.0, "Hf": 0.53, "B": 0.0, "In": 0.0}, "threshold_shift_V": 0.192, "largest_force_left_eV_per_angstrom": 0.114, "dopants": {"B": {"effective_coordination_number": 2.98, "oxygen_bond_angstrom": 1.37, "share_of_its_oxygens_on_Si": 0.28, "share_of_its_oxygens_on_Hf": 0.78}, "In": {"effective_coordination_number": 4.39, "oxygen_bond_angstrom": 2.095, "share_of_its_oxygens_on_Si": 0.4, "share_of_its_oxygens_on_Hf": 0.7}}, "Si_O_Si_bridges": 43, "oxygens_on_one_Si": 11, "O_O_bonds": 0}, "structure_from_the_learned_potentials": {"cell_angstrom": [10.5, 10.5, 29.0], "elements": "O O O O Si O O Si O O O Si O O Si O O Si O O O O O O O O O O Si O Si O Si O O Si O Si O O O O Si O Si O O Si O O Si Si Si O O Si O O O O O Si Si O Si Si O Si Si Si O O O O O O O O O O Hf Hf Hf Hf Hf O Hf O O Hf Hf O O O O O O O O Hf O O O Hf Hf O Hf O O Hf Hf O Hf O O Hf O O O O O O Hf O O Hf Hf Hf O O Hf Hf Hf O Hf O O O O O O O O O B O O B In B O O B O O O In O O B O B O O", "tags": "01000010101100001000110010110110011101110110101010101000111111100011011021212121222121112212122222112212122111122221211112211211211122221111122111111111111111111111", "positions_angstrom": [[1.927, 1.31, 7.791], [8.724, 5.319, 17.413], [3.949, 4.829, 6.02], [0.362, 1.265, 5.67], [1.901, 1.433, 6.158], [4.692, 8.739, 5.536], [4.805, 3.842, 12.642], [2.369, 4.428, 6.15], [0.759, 1.7, 12.144], [0.579, 6.617, 7.594], [0.087, 6.807, 12.533], [5.158, 5.364, 13.076], [9.398, 4.539, 7.371], [5.057, 4.369, 8.221], [8.849, 8.543, 6.216], [2.846, 0.21, 5.644], [0.903, 9.459, 12.404], [0.757, 1.27, 8.908], [10.086, 7.746, 5.495], [2.122, 8.178, 6.015], [10.057, 7.428, 10.245], [8.853, 5.119, 15.099], [7.41, 8.107, 5.583], [7.438, 3.297, 8.596], [5.178, 2.771, 10.194], [5.612, 6.641, 6.83], [4.615, 7.918, 9.704], [2.398, 7.528, 11.376], [5.364, 5.053, 6.79], [0.455, 4.434, 11.856], [4.255, 2.809, 11.534], [6.166, 9.104, 7.654], [8.04, 3.655, 7.119], [2.734, 3.207, 11.242], [0.045, 5.136, 9.657], [8.77, 7.784, 9.342], [9.86, 1.13, 8.103], [0.353, 0.23, 11.578], [8.037, 8.422, 12.742], [0.677, 2.646, 9.759], [2.357, 2.89, 5.597], [9.232, 0.131, 11.66], [8.244, 0.849, 16.113], [6.804, 4.389, 6.309], [1.115, 3.063, 11.282], [1.598, 4.3, 7.606], [4.412, 9.101, 11.991], [5.981, 8.136, 6.346], [6.636, 10.366, 12.01], [1.528, 5.65, 5.395], [5.103, 10.458, 11.418], [9.491, 1.085, 6.516], [6.076, 3.797, 9.348], [8.904, 10.156, 6.064], [3.611, 9.394, 7.842], [0.962, 7.053, 6.077], [4.363, 1.251, 12.02], [7.917, 8.965, 10.102], [7.797, 6.453, 9.372], [0.882, 0.093, 10.028], [6.628, 4.792, 10.508], [8.032, 9.584, 11.581], [4.017, 7.705, 11.215], [8.875, 8.168, 7.79], [4.966, 9.235, 8.733], [0.256, 5.11, 8.109], [4.665, 6.425, 11.932], [10.288, 5.87, 11.096], [3.306, 9.262, 6.242], [1.342, 7.911, 12.563], [5.179, 10.442, 9.794], [8.444, 2.309, 6.296], [2.667, 6.564, 23.543], [2.598, 10.46, 19.952], [2.663, 1.315, 23.546], [4.493, 2.669, 15.547], [6.165, 9.005, 23.601], [1.412, 7.541, 18.654], [4.412, 1.355, 21.591], [4.623, 5.74, 14.543], [9.666, 5.193, 22.071], [4.415, 2.608, 23.175], [0.916, 7.857, 23.173], [2.606, 6.006, 18.053], [7.914, 7.858, 23.173], [1.91, 8.884, 16.074], [0.184, 8.258, 19.884], [2.512, 1.819, 14.963], [7.914, 1.357, 21.59], [0.915, 2.607, 23.174], [1.068, 1.355, 19.466], [2.666, 9.005, 23.605], [2.166, 4.903, 16.32], [0.917, 4.079, 21.785], [0.911, 1.356, 21.589], [2.665, 3.756, 23.603], [9.664, 6.562, 23.543], [7.912, 6.607, 21.588], [5.058, 8.467, 15.216], [3.753, 9.568, 16.321], [6.163, 6.564, 23.543], [9.665, 3.753, 23.596], [1.991, 7.753, 14.02], [2.667, 10.443, 22.076], [0.142, 5.084, 16.293], [6.165, 1.315, 23.546], [6.165, 5.194, 22.072], [4.404, 0.324, 14.807], [9.583, 5.202, 19.915], [7.802, 6.083, 19.243], [4.385, 0.617, 19.157], [7.915, 9.33, 21.785], [6.165, 10.444, 22.075], [9.666, 9.002, 23.596], [6.166, 3.755, 23.6], [6.99, 9.155, 18.558], [4.413, 6.605, 21.586], [7.852, 2.31, 16.666], [3.891, 7.209, 17.15], [7.334, 7.379, 15.056], [6.197, 5.025, 19.886], [4.415, 4.078, 21.786], [4.415, 7.856, 23.173], [8.765, 7.921, 19.331], [2.868, 2.475, 19.271], [7.915, 2.608, 23.174], [8.328, 6.507, 13.568], [4.418, 3.823, 19.576], [4.415, 9.328, 21.786], [4.186, 4.341, 17.662], [2.629, 2.871, 16.673], [5.49, 6.681, 16.06], [9.667, 10.443, 22.073], [0.919, 9.33, 21.787], [2.665, 5.193, 22.073], [7.914, 4.08, 21.784], [6.17, 10.295, 19.976], [2.952, 5.242, 19.881], [5.085, 9.544, 17.913], [10.271, 10.228, 19.765], [1.065, 1.52, 17.421], [9.665, 1.311, 23.546], [0.914, 6.604, 21.589], [10.35, 2.965, 19.494], [0.197, 1.81, 16.384], [6.638, 7.199, 18.003], [0.501, 6.957, 15.707], [7.676, 5.63, 10.44], [6.613, 9.32, 14.251], [8.033, 5.106, 16.238], [6.769, 5.521, 13.136], [6.693, 4.914, 16.259], [1.446, 7.88, 15.296], [7.887, 10.176, 17.208], [7.551, 0.485, 14.718], [5.54, 2.288, 18.826], [5.989, 2.988, 16.879], [9.858, 0.885, 15.909], [0.702, 4.808, 18.257], [10.388, 4.272, 19.242], [8.642, 5.645, 11.463], [3.851, 1.544, 14.984], [0.384, 3.094, 15.927], [3.551, 0.885, 17.319]]}, "structure_after_r2SCAN": {"cell_angstrom": [10.5, 10.5, 29.0], "elements": "O O O O Si O O Si O O O Si O O Si O O Si O O O O O O O O O O Si O Si O Si O O Si O Si O O O O Si O Si O O Si O O Si Si Si O O Si O O O O O Si Si O Si Si O Si Si Si O O O O O O O O O O Hf Hf Hf Hf Hf O Hf O O Hf Hf O O O O O O O O Hf O O O Hf Hf O Hf O O Hf Hf O Hf O O Hf O O O O O O Hf O O Hf Hf Hf O O Hf Hf Hf O Hf O O O O O O O O O B O O B In B O O B O O O In O O B O B O O", "tags": "01000010101100001000110010110110011101110110101010101000111111100011011021212121222121112212122222112212122111122221211112211211211122221111122111111111111111111111", "positions_angstrom": [[1.927, 1.31, 7.791], [9.225, 5.325, 17.314], [3.949, 4.829, 6.02], [0.362, 1.265, 5.67], [1.901, 1.433, 6.158], [4.692, 8.739, 5.536], [4.909, 3.898, 12.642], [2.369, 4.428, 6.15], [0.836, 1.728, 12.151], [0.579, 6.617, 7.594], [0.16, 6.844, 12.517], [5.297, 5.413, 13.1], [9.398, 4.539, 7.371], [5.057, 4.369, 8.221], [8.849, 8.543, 6.216], [2.846, 0.21, 5.644], [0.921, 9.49, 12.405], [0.757, 1.27, 8.908], [10.086, 7.746, 5.495], [2.122, 8.178, 6.015], [10.097, 7.442, 10.235], [9.294, 5.253, 14.986], [7.41, 8.107, 5.583], [7.438, 3.297, 8.596], [5.217, 2.792, 10.208], [5.612, 6.641, 6.83], [4.662, 7.923, 9.715], [2.448, 7.57, 11.337], [5.364, 5.053, 6.79], [0.551, 4.478, 11.835], [4.324, 2.85, 11.562], [6.166, 9.104, 7.654], [8.04, 3.655, 7.119], [2.803, 3.246, 11.267], [0.064, 5.135, 9.65], [8.802, 7.812, 9.344], [9.86, 1.13, 8.103], [0.396, 0.272, 11.58], [8.143, 8.481, 12.679], [0.728, 2.648, 9.767], [2.357, 2.89, 5.597], [9.277, 0.218, 11.623], [8.819, 0.837, 15.98], [6.804, 4.389, 6.309], [1.189, 3.085, 11.279], [1.598, 4.3, 7.606], [4.445, 9.15, 11.983], [5.981, 8.136, 6.346], [6.697, 10.418, 11.974], [1.528, 5.65, 5.395], [5.151, 10.495, 11.411], [9.491, 1.085, 6.516], [6.093, 3.819, 9.351], [8.904, 10.156, 6.064], [3.611, 9.394, 7.842], [0.962, 7.053, 6.077], [4.442, 1.293, 12.045], [7.984, 9.035, 10.061], [7.811, 6.503, 9.402], [0.912, 0.103, 10.03], [6.664, 4.817, 10.503], [8.095, 9.651, 11.538], [4.075, 7.738, 11.235], [8.875, 8.168, 7.79], [4.966, 9.235, 8.733], [0.256, 5.11, 8.109], [4.716, 6.481, 12.001], [10.345, 5.885, 11.076], [3.306, 9.262, 6.242], [1.413, 7.959, 12.534], [5.181, 10.458, 9.783], [8.444, 2.309, 6.296], [3.258, 6.607, 23.445], [3.191, 10.503, 19.863], [3.254, 1.358, 23.448], [5.111, 2.68, 15.491], [6.756, 9.047, 23.503], [1.946, 7.593, 18.621], [5.003, 1.398, 21.493], [4.862, 5.719, 14.617], [10.257, 5.236, 21.973], [5.007, 2.651, 23.077], [1.508, 7.9, 23.075], [3.06, 6.031, 17.954], [8.505, 7.9, 23.075], [2.357, 8.977, 15.982], [0.715, 8.298, 19.825], [3.144, 1.837, 14.848], [8.506, 1.4, 21.492], [1.507, 2.65, 23.076], [1.662, 1.404, 19.369], [3.257, 9.048, 23.507], [2.656, 4.895, 16.212], [1.508, 4.121, 21.687], [1.502, 1.399, 21.491], [3.257, 3.799, 23.505], [10.255, 6.604, 23.445], [8.504, 6.65, 21.49], [5.368, 8.418, 15.091], [4.215, 9.55, 16.314], [6.755, 6.607, 23.445], [10.257, 3.796, 23.498], [2.129, 7.809, 13.952], [3.259, 10.486, 21.978], [0.62, 5.055, 16.165], [6.756, 1.358, 23.448], [6.756, 5.236, 21.974], [5.035, 0.322, 14.795], [10.15, 5.255, 19.817], [8.357, 6.131, 19.133], [4.963, 0.67, 19.069], [8.506, 9.373, 21.687], [6.756, 10.487, 21.978], [10.257, 9.044, 23.498], [6.757, 3.798, 23.502], [7.541, 9.182, 18.458], [5.004, 6.648, 21.488], [8.447, 2.315, 16.516], [4.329, 7.316, 17.125], [7.671, 7.452, 15.067], [6.766, 5.06, 19.788], [5.006, 4.121, 21.688], [5.006, 7.898, 23.075], [9.295, 7.978, 19.217], [3.462, 2.511, 19.22], [8.507, 2.651, 23.076], [8.508, 6.583, 13.508], [4.977, 3.911, 19.471], [5.006, 9.371, 21.688], [4.701, 4.433, 17.556], [3.206, 2.917, 16.54], [5.892, 6.68, 16.016], [10.258, 10.486, 21.976], [1.51, 9.372, 21.689], [3.257, 5.236, 21.975], [8.506, 4.123, 21.686], [6.754, 10.343, 19.87], [3.481, 5.287, 19.776], [5.643, 9.588, 17.812], [10.866, 10.271, 19.668], [1.612, 1.634, 17.317], [10.257, 1.354, 23.448], [1.506, 6.647, 21.491], [10.937, 3.009, 19.449], [0.748, 1.837, 16.251], [7.136, 7.224, 17.943], [1.026, 6.974, 15.864], [7.72, 5.65, 10.446], [6.862, 9.486, 14.258], [8.513, 5.19, 16.138], [6.904, 5.623, 13.134], [7.178, 4.959, 16.172], [1.823, 7.942, 15.298], [8.414, 10.192, 17.082], [8.144, 0.458, 14.58], [6.096, 2.358, 18.718], [6.61, 3.021, 16.81], [10.437, 0.856, 15.829], [1.202, 4.818, 18.124], [10.932, 4.306, 19.157], [8.713, 5.636, 11.441], [4.482, 1.56, 14.922], [0.891, 3.09, 15.716], [4.067, 0.912, 17.246]]}, "run_times": ["melt and quench of 2 cells with the learned potential PET-MAD, 64 runs (164 atoms): 2,029 to 5,369 s each on 4 vCPUs (AMD EPYC, Intel Xeon).", "r²SCAN relaxation, 127 runs (164 atoms): 110 to 740 s each on 16 vCPUs (AMD EPYC, Intel Xeon).", "HSE06 single point, 4 runs (164 atoms): 589 to 679 s each on 16 vCPUs (AMD EPYC)."]}